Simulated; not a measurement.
{"formula": "BSb", "space_group": "F-43m", "property": "an insulator's optical gap, which is its quasiparticle gap less the exciton's binding", "method": {"name": "G₀W₀ with the Wannier–Mott model, starting from the crystal as relaxed in r²SCAN", "program": "dft", "as_run": ["Optical gap by G₀W₀, with the Wannier–Mott model in place of the Bethe–Salpeter equation, in the DFT code, from r²SCAN's states on its structure from r²SCAN. Spin–orbit coupling, phonons and the ions' screening are left out."], "by_quantity": ["optical gap: G₀W₀ and the Wannier–Mott model, for the lowest exciton, which may be dark or indirect; estimated for the indirect exciton, with the direct one at 3.31 eV, and with the binding by the Wannier–Mott model"], "in_general": "The lowest singlet exciton's binding energy is taken off G₀W₀'s gap from r²SCAN, which copper can make 1 eV too low. Spin–orbit coupling, phonons and the ions' screening are left out. The result missed 45 measured optical gaps above 3 eV by 0.4 eV on average, against HSE06's 0.8. It was 0.3 eV too high in d⁰ and f⁰ oxides under 5 eV, probably partly because our basis is incomplete, and averaged 0.3 too low above 5 eV. The DFT code calculates the quasiparticle levels and solves the equation. Our own scripts extrapolate both in k-points and basis, subtract the binding from the gap, and use the Wannier–Mott formula for an exciton that is too wide.", "caveats": ["No parameter was fitted to measurement, but r²SCAN is G₀W₀'s usual start here because it came nearest to measured gaps in tests, which may have included this crystal."]}, "notes": ["Optical gap by G₀W₀, with the Wannier–Mott model in place of the Bethe–Salpeter equation, in the DFT code, from r²SCAN's states on its structure from r²SCAN. Spin–orbit coupling, phonons and the ions' screening are left out."], "structure": {"cell": {"a": 5.248}, "sites": [["B", "4a", 0, 0, 0], ["Sb", "4c", 0.25, 0.25, 0.25]], "relaxed_in": "r²SCAN", "starting_structure": "a calculated one from the Materials Project"}, "values": {"optical_gap_by_G₀W₀_and_the_Wannier–Mott_model_in_eV": "1.3 (estimated for the indirect exciton, with the direct one at 3.31 eV, and with the binding by the Wannier–Mott model)", "energy_of_the_lowest_direct_exciton_by_G₀W₀_and_the_Wannier–Mott_model_in_eV": 3.31, "excess_of_the_least_direct_gap_over_the_band_gap_by_G₀W₀_before_the_exciton_in_eV": 2.01, "binding_energy_of_the_exciton_that_the_optical_gap_counts_in_eV": "0.01 (by the Wannier–Mott model)", "band_gap_by_G₀W₀_before_the_exciton_in_eV": 1.31, "is_found_to_have_a_dark_or_weak_lowest_exciton_with_no_bright_line_within_0.4_eV_(counted_as_no_if_its_brightness_isn't_calculated)": false}, "notes_on_the_results": {"notes": ["Band gap by G₀W₀: 1.31 eV, indirect, from Γ to X. The least direct gap is 3.32 eV, at Γ.", "The bands' curvature at r²SCAN's least direct gap suggests an exciton with a radius of 54 Å, too wide for the equation's k-meshes, so the equation wasn't tried. The Wannier–Mott model stands in, with r²SCAN's masses and an electronic permittivity of 10.82 by perturbation theory. It gives a binding energy of 0.01 eV. The exciton's brightness isn't calculated.", "Optical gap: 1.30 eV, with a numerical error of about 0.05 eV. That is an estimate of the indirect exciton's energy. Only the direct exciton is calculated, which lies at 3.31 eV, and the indirect one is taken to be bound as strongly. Light makes an indirect exciton only with a phonon, so absorption begins weakly.", "Spin–orbit coupling narrows r²SCAN's gap by 0.09 eV, which isn't included."], "on_the_method": {"caveats": ["The bands' curvature at r²SCAN's least direct gap suggests an exciton with a radius of 54 Å, too wide for the equation's k-meshes, so the equation wasn't tried. The Wannier–Mott model stands in, with r²SCAN's masses and an electronic permittivity of 10.82 by perturbation theory. It gives a binding energy of 0.01 eV.", "Optical gap: 1.30 eV, with a numerical error of about 0.05 eV. That is an estimate of the indirect exciton's energy."], "uncertainty_of_the_calculation": {"optical gap": "0.05 eV"}}}, "run_times": {"this_calculation": ["G₀W₀@r²SCAN quasiparticle energies with their ground state, 6 runs (2 atoms): from 6 s (16 k-points, 91 bands, 100 eV screening cutoff) to 69 s (16 k-points, 1,218 bands, 600 eV screening cutoff) on 4 vCPUs (Intel Xeon), summing to 2.6 min.", "r²SCAN single point with band energies, 3 runs (2 atoms): from 9 s (1,024 k-points, bands at 53 k-points) to 14 s (9×9×9 k-mesh, bands at 25 k-points) on 4 vCPUs (Intel Xeon), summing to 36 s.", "r²SCAN DFPT permittivity and Born charges with their ground state (2 atoms, 9×9×9 k-mesh, 10×10×10 k-mesh for the field's response in a reduced basis, 14×14×14 k-mesh for the sum of the electric susceptibility): 41 s on 4 vCPUs (Intel Xeon).", "r²SCAN+SOC single point with band energies (2 atoms, 432 k-points, with a search for the band edges over many further k-points): 21 s on 4 vCPUs (Intel Xeon).", "Together these used 17 vCPU-minutes."]}}